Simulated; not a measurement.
{"series": "added HX (5.9 per nm², or 3/4 for each (1×1) cell of the unreconstructed face), on bare Si(111), with adatoms and rest atoms (2×2)", "what_changes": "the halogen X", "about": "These values are gathered from the members' own records, and the series may have further members that aren't given here. A pair of members is compared in the methods that have both. The methods disagree on it if two put it in opposite orders, each by more than any stated margin, and it's otherwise too close to tell if one is within that margin. Signs are counted likewise. A percentage is null where the mean size is within the margin. Agreement between methods doesn't show that they're right.", "quantities": [{"quantity": "the mean energy of HX(g) → HX(surface, split or whole), in eV", "methods_and_checks": ["r²SCAN+rVV10, on the lowest structures that a search on learned potentials and DFT's relaxations found. A mean or a change counts from the starting surface. RPBE, rev-vdW-DF2 and HSE06 are single points on the r²SCAN+rVV10 structures and lattice, and of those only rev-vdW-DF2 has dispersion. The cell keeps the untreated lattice, so a modified layer can be strained. Energies have no zero-point, thermal or spin–orbit terms, and none is a barrier. Against measurements, r²SCAN+rVV10 overbound atoms on metals by a mean 12% of their bonds (28% for halogens), where RPBE erred by 5%, and its shifts of levels were off by 38%. Both missed our marks. No binding energy was checked on a semiconductor."], "members": [{"member": "F", "note": "Back bonds broken in the cell: 9. Added atoms that lie beneath a neighbour: 0. Atoms other than H, N, O, S and halogens that lie over 1.2 Å from the starting places that they best match: 3 Si (up to 2.5 Å). Still whole: 0 of the 9 HF.", "r²SCAN+rVV10": -2.8, "RPBE": -2.27, "rev-vdW-DF2": -2.55, "HSE06": -2.65}, {"member": "Cl", "note": "Back bonds broken in the cell: 9. Added atoms that lie beneath a neighbour: 0. Atoms other than H, N, O, S and halogens that lie over 1.2 Å from the starting places that they best match: 3 Si (up to 2.5 Å). Still whole: 0 of the 9 HCl.", "r²SCAN+rVV10": -2.33, "RPBE": -1.74, "rev-vdW-DF2": -2.13, "HSE06": -2.16}, {"member": "Br", "note": "Back bonds broken in the cell: 9. Added atoms that lie beneath a neighbour: 0. Atoms other than H, N, O, S and halogens that lie over 1.2 Å from the starting places that they best match: 3 Si (up to 2.6 Å). Still whole: 0 of the 9 HBr.", "r²SCAN+rVV10": -2.32, "RPBE": -1.68, "rev-vdW-DF2": -2.13, "HSE06": -2.11}], "agreement": {"margin": 0.03, "all methods": {"on_each_member's_sign": {"agree": 3, "disagree": 0}, "on_each_pair's_order": {"agree": 2, "disagree": 0, "too_close_to_tell": 1}}, "RPBE against r²SCAN+rVV10": {"on_each_member's_sign": {"agree": 3, "disagree": 0}, "on_each_pair's_order": {"agree": 2, "disagree": 0, "too_close_to_tell": 1}, "mean_difference": 0.587, "mean_absolute_difference_as_percent_of_the_mean_size": 23.6, "mean_absolute_difference_in_changes_between_members_as_percent_of_their_mean_size": 22.9}, "rev-vdW-DF2 against r²SCAN+rVV10": {"on_each_member's_sign": {"agree": 3, "disagree": 0}, "on_each_pair's_order": {"agree": 2, "disagree": 0, "too_close_to_tell": 1}, "mean_difference": 0.213, "mean_absolute_difference_as_percent_of_the_mean_size": 8.6, "mean_absolute_difference_in_changes_between_members_as_percent_of_their_mean_size": 12.5}, "HSE06 against r²SCAN+rVV10": {"on_each_member's_sign": {"agree": 3, "disagree": 0}, "on_each_pair's_order": {"agree": 2, "disagree": 0, "too_close_to_tell": 1}, "mean_difference": 0.177, "mean_absolute_difference_as_percent_of_the_mean_size": 7.1, "mean_absolute_difference_in_changes_between_members_as_percent_of_their_mean_size": 12.5}}}, {"quantity": "the rise of the vacuum level over the slab's inside, in eV", "methods_and_checks": ["r²SCAN+rVV10, on the lowest structures that a search on learned potentials and DFT's relaxations found. A mean or a change counts from the starting surface. RPBE, rev-vdW-DF2 and HSE06 are single points on the r²SCAN+rVV10 structures and lattice, and of those only rev-vdW-DF2 has dispersion. The cell keeps the untreated lattice, so a modified layer can be strained. Energies have no zero-point, thermal or spin–orbit terms, and none is a barrier. Against measurements, r²SCAN+rVV10 overbound atoms on metals by a mean 12% of their bonds (28% for halogens), where RPBE erred by 5%, and its shifts of levels were off by 38%. Both missed our marks. No binding energy was checked on a semiconductor. A rebuilt layer's shift of levels depends on the structure that its search ended in, which all the methods share. In 76 such layers a second search moved it by a mean 22% (0.24 eV) in r²SCAN+rVV10, and by up to 2 eV, with a change of sign. It moved 78 plain overlayers' shifts by a mean 4%, and seven of those by 0.05 to 0.5 eV."], "members": [{"member": "F", "r²SCAN+rVV10": 0.59, "RPBE": 0.63, "rev-vdW-DF2": 0.66, "HSE06": 0.72}, {"member": "Cl", "r²SCAN+rVV10": 0.34, "RPBE": 0.39, "rev-vdW-DF2": 0.4, "HSE06": 0.46}, {"member": "Br", "r²SCAN+rVV10": 0.43, "RPBE": 0.43, "rev-vdW-DF2": 0.45, "HSE06": 0.55}], "agreement": {"margin": 0.03, "all methods": {"on_each_member's_sign": {"agree": 3, "disagree": 0}, "on_each_pair's_order": {"agree": 3, "disagree": 0}}, "RPBE against r²SCAN+rVV10": {"on_each_member's_sign": {"agree": 3, "disagree": 0}, "on_each_pair's_order": {"agree": 3, "disagree": 0}, "mean_difference": 0.03, "mean_absolute_difference_as_percent_of_the_mean_size": 6.6, "mean_absolute_difference_in_changes_between_members_as_percent_of_their_mean_size": 20.0}, "rev-vdW-DF2 against r²SCAN+rVV10": {"on_each_member's_sign": {"agree": 3, "disagree": 0}, "on_each_pair's_order": {"agree": 3, "disagree": 0}, "mean_difference": 0.05, "mean_absolute_difference_as_percent_of_the_mean_size": 11.0, "mean_absolute_difference_in_changes_between_members_as_percent_of_their_mean_size": 20.0}, "HSE06 against r²SCAN+rVV10": {"on_each_member's_sign": {"agree": 3, "disagree": 0}, "on_each_pair's_order": {"agree": 3, "disagree": 0}, "mean_difference": 0.123, "mean_absolute_difference_as_percent_of_the_mean_size": 27.2, "mean_absolute_difference_in_changes_between_members_as_percent_of_their_mean_size": 4.0}}}, {"quantity": "the energy to take off SiX₃(g), in eV", "methods_and_checks": ["r²SCAN+rVV10. Each value is one local removal from the lowest structure that a search found, with ligands from within 5 Å. What stays behind was only relaxed, so a value is an upper bound, and can jump by several eV between members with the atom that was within reach and how well its hole heals. All the methods share those structures, so their agreement doesn't make such a jump a trend in etching. None has been checked against a measurement. RPBE, rev-vdW-DF2 and HSE06 are single points on the r²SCAN+rVV10 structures and lattice, and of those only rev-vdW-DF2 has dispersion. The cell keeps the untreated lattice, so a modified layer can be strained. Energies have no zero-point, thermal or spin–orbit terms, and none is a barrier."], "members": [{"member": "F", "note": "Bonds cut: 1 Si–Si. It had 3 of its 3 ligands already.", "r²SCAN+rVV10": 3.24, "RPBE": 2.7, "rev-vdW-DF2": 3.21, "HSE06": 3.06}, {"member": "Cl", "note": "Bonds cut: 1 Si–Si. It had 3 of its 3 ligands already.", "r²SCAN+rVV10": 3.1, "RPBE": 2.12, "rev-vdW-DF2": 3.13, "HSE06": 2.67}], "agreement": {"margin": 0.03, "all methods": {"on_each_member's_sign": {"agree": 2, "disagree": 0}, "on_each_pair's_order": {"agree": 1, "disagree": 0}}, "RPBE against r²SCAN+rVV10": {"on_each_member's_sign": {"agree": 2, "disagree": 0}, "on_each_pair's_order": {"agree": 1, "disagree": 0}, "mean_difference": -0.76, "mean_absolute_difference_as_percent_of_the_mean_size": 24.0, "mean_absolute_difference_in_changes_between_members_as_percent_of_their_mean_size": 314.3}, "rev-vdW-DF2 against r²SCAN+rVV10": {"on_each_member's_sign": {"agree": 2, "disagree": 0}, "on_each_pair's_order": {"agree": 1, "disagree": 0}, "mean_difference": 0.0, "mean_absolute_difference_as_percent_of_the_mean_size": 0.9, "mean_absolute_difference_in_changes_between_members_as_percent_of_their_mean_size": 42.9}, "HSE06 against r²SCAN+rVV10": {"on_each_member's_sign": {"agree": 2, "disagree": 0}, "on_each_pair's_order": {"agree": 1, "disagree": 0}, "mean_difference": -0.305, "mean_absolute_difference_as_percent_of_the_mean_size": 9.6, "mean_absolute_difference_in_changes_between_members_as_percent_of_their_mean_size": 178.6}}}, {"quantity": "the energy to take off SiX₂(g), in eV", "methods_and_checks": ["r²SCAN+rVV10. Each value is one local removal from the lowest structure that a search found, with ligands from within 5 Å. What stays behind was only relaxed, so a value is an upper bound, and can jump by several eV between members with the atom that was within reach and how well its hole heals. All the methods share those structures, so their agreement doesn't make such a jump a trend in etching. None has been checked against a measurement. RPBE, rev-vdW-DF2 and HSE06 are single points on the r²SCAN+rVV10 structures and lattice, and of those only rev-vdW-DF2 has dispersion. The cell keeps the untreated lattice, so a modified layer can be strained. Energies have no zero-point, thermal or spin–orbit terms, and none is a barrier."], "members": [{"member": "F", "note": "Bonds cut: 1 Si–Si and 1 Si–F. It had 2 of its 2 ligands already.", "r²SCAN+rVV10": 2.38, "RPBE": 1.59, "rev-vdW-DF2": 1.97, "HSE06": 2.02}, {"member": "Cl", "note": "Bonds cut: 1 Si–Si and 1 Si–Cl. It had 2 of its 2 ligands already.", "r²SCAN+rVV10": 2.06, "RPBE": 1.0, "rev-vdW-DF2": 1.75, "HSE06": 1.55}, {"member": "Br", "note": "Bonds cut: 1 Si–Si and 1 Si–H. It had 2 of its 2 ligands already.", "r²SCAN+rVV10": 1.98, "RPBE": 0.7, "rev-vdW-DF2": 1.68, "HSE06": 1.34}], "agreement": {"margin": 0.03, "all methods": {"on_each_member's_sign": {"agree": 3, "disagree": 0}, "on_each_pair's_order": {"agree": 3, "disagree": 0}}, "RPBE against r²SCAN+rVV10": {"on_each_member's_sign": {"agree": 3, "disagree": 0}, "on_each_pair's_order": {"agree": 3, "disagree": 0}, "mean_difference": -1.04, "mean_absolute_difference_as_percent_of_the_mean_size": 48.8, "mean_absolute_difference_in_changes_between_members_as_percent_of_their_mean_size": 122.5}, "rev-vdW-DF2 against r²SCAN+rVV10": {"on_each_member's_sign": {"agree": 3, "disagree": 0}, "on_each_pair's_order": {"agree": 3, "disagree": 0}, "mean_difference": -0.34, "mean_absolute_difference_as_percent_of_the_mean_size": 15.9, "mean_absolute_difference_in_changes_between_members_as_percent_of_their_mean_size": 27.5}, "HSE06 against r²SCAN+rVV10": {"on_each_member's_sign": {"agree": 3, "disagree": 0}, "on_each_pair's_order": {"agree": 3, "disagree": 0}, "mean_difference": -0.503, "mean_absolute_difference_as_percent_of_the_mean_size": 23.5, "mean_absolute_difference_in_changes_between_members_as_percent_of_their_mean_size": 70.0}}}, {"quantity": "the energy to take off SiX₄(g), in eV", "methods_and_checks": ["r²SCAN+rVV10. Each value is one local removal from the lowest structure that a search found, with ligands from within 5 Å. What stays behind was only relaxed, so a value is an upper bound, and can jump by several eV between members with the atom that was within reach and how well its hole heals. All the methods share those structures, so their agreement doesn't make such a jump a trend in etching. None has been checked against a measurement. RPBE, rev-vdW-DF2 and HSE06 are single points on the r²SCAN+rVV10 structures and lattice, and of those only rev-vdW-DF2 has dispersion. The cell keeps the untreated lattice, so a modified layer can be strained. Energies have no zero-point, thermal or spin–orbit terms, and none is a barrier."], "members": [{"member": "F", "note": "Bonds cut: 3 Si–Si, 1 Si–H and 4 Si–F. It had none of its 4 ligands, and took 4 from other atoms.", "r²SCAN+rVV10": 7.14, "RPBE": 5.8, "rev-vdW-DF2": 6.28, "HSE06": 6.8}, {"member": "Br", "note": "Bonds cut: 1 Si–Si, 1 Si–H and 2 Si–Br. It had 2 of its 4 ligands, and took 2 from other atoms.", "r²SCAN+rVV10": 2.97, "RPBE": 1.4, "rev-vdW-DF2": 3.05, "HSE06": 2.15}], "agreement": {"margin": 0.03, "all methods": {"on_each_member's_sign": {"agree": 2, "disagree": 0}, "on_each_pair's_order": {"agree": 1, "disagree": 0}}, "RPBE against r²SCAN+rVV10": {"on_each_member's_sign": {"agree": 2, "disagree": 0}, "on_each_pair's_order": {"agree": 1, "disagree": 0}, "mean_difference": -1.46, "mean_absolute_difference_as_percent_of_the_mean_size": 28.8, "mean_absolute_difference_in_changes_between_members_as_percent_of_their_mean_size": 5.5}, "rev-vdW-DF2 against r²SCAN+rVV10": {"on_each_member's_sign": {"agree": 2, "disagree": 0}, "on_each_pair's_order": {"agree": 1, "disagree": 0}, "mean_difference": -0.39, "mean_absolute_difference_as_percent_of_the_mean_size": 9.3, "mean_absolute_difference_in_changes_between_members_as_percent_of_their_mean_size": 22.5}, "HSE06 against r²SCAN+rVV10": {"on_each_member's_sign": {"agree": 2, "disagree": 0}, "on_each_pair's_order": {"agree": 1, "disagree": 0}, "mean_difference": -0.58, "mean_absolute_difference_as_percent_of_the_mean_size": 11.5, "mean_absolute_difference_in_changes_between_members_as_percent_of_their_mean_size": 11.5}}}]}